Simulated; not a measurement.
{"title": "GeH₂(g) + Cl* → GeH₂Cl*, at a surface Si atom that is rebonded to a step on Cl-covered Si(001)-2×1 with rebonded SB steps", "sort": "insertion in a surface bond", "process": "epitaxy on Si from the vapour, or its doping, pretreatment or contamination", "equation": "GeH₂(g) + Cl* → GeH₂Cl*", "surface": "Cl-covered Si(001)-2×1 with rebonded SB steps: a strip of the top layer, three dimers long, that repeats every eight surface spacings. The steps cross its dimer rows, and the lower terrace's first atoms are bonded to their edges. Each dangling bond bears Cl. The site is a surface Si atom that is rebonded to a step. In the equation, * marks a group on the surface.", "molecules": ["germylene"], "series": [{"series": "insertion in a surface bond, as the face changes (reaction: GeH₂(g) + Cl* → GeH₂Cl*; crystal: Si; cover of the other sites: Cl)", "what_changes": "the face", "here": "(001)-2×1 with rebonded SB steps, at a surface Si atom that is rebonded to a step"}, {"series": "insertion in a surface bond, as the reaction changes (crystal: Si; face: (001)-2×1 with rebonded SB steps; cover of the other sites: Cl; at a surface Si atom that is rebonded to a step)", "what_changes": "the reaction", "here": "GeH₂(g) + Cl* → GeH₂Cl*"}], "method": {"slab": "The slab has 7 atomic layers, and was built at the bulk's r²SCAN+rVV10 lattice constants. Its lowest two layers are held, as is the underside's ending of H. The top's reconstruction and cover were chosen, and weren't tested against others. For this record DFT relaxed all but the 128 held atoms of the slab's 296 (Si₂₀₄H₆₄Cl₂₈), in a periodic cell of 15.37 by 30.75 Å at 90° (4.73 nm²) that is 25 Å high.", "dft": "Plane-wave PAW DFT in our DFT code, with a cutoff of 510 eV (around which the plane waves fade out), the single k-point (0.25, 0.25), Gaussian smearing of 0.02 eV and a dipole correction. Each gas is one molecule in a box, at the same cutoff. Structures were converged on r²SCAN+rVV10's own forces, to 0.03 eV/Å unless a doubt says otherwise, by our optimiser, in which a learned potential only chooses the next point. Each energy is then a single point with a search for lower electronic states, magnetic ones included. The values in HSE06-D3(BJ), rev-vdW-DF2 and RPBE are such single points on r²SCAN+rVV10's structures, and not those methods' own minima or saddles. RPBE has no dispersion term, so can put a state that dispersion binds, as it does a large adsorbed molecule, far too high.", "search": "Paths were searched with the potential PET-MAD (PET-MAD-S 1.6, learned from r²SCAN without spin), with D3(BJ) added. From 1 choice of reacting atoms it relaxed 104 poses with the bonds half made, tried to climb from 14 of them to saddles, and drove the bonds from 10 other starts, and found 6 paths, repeats included. One of the lowest paths was then tried in DFT. Each saddle has a negative curvature in DFT, and was followed down on both sides. A lower path, or another reaction altogether, may exist. Any barrier between the gas and the path's start wasn't searched for in DFT.", "clusters": "A value “on a cluster” is the slab's in HSE06-D3(BJ), plus the named method's less HSE06-D3(BJ)'s on H16Cl2GeSi10, which is cut from each structure around the reacting atoms, with H on its 14 cut bonds. A gas is its own cluster. Those runs are our DFT code's, all-electron and scalar-relativistic, with the functionals in x2c-TZVPPall with added diffuse functions, and with no counterpoise correction. Whatever the cluster leaves out, such as most of a molecule's binding by dispersion, stays the hybrid's. As a test of the cut, the change from r²SCAN+rVV10 to HSE06-D3(BJ) in the barrier differs by 0.04 eV between cluster and slab, or 3% of that value.", "zero_point_terms": "They are harmonic, from the vibrations of 8 atoms at and around the reacting bonds, with all the others held. Each is for r²SCAN+rVV10's own states, and needn't suit a method whose value is between others. ", "warnings": "The optimiser's points go through the program's interface for dynamics, which can warn of a trajectory's energy whenever the search jumps to an unrelated structure. A real change of electronic state at a given structure shows against its single point, and is then listed as a doubt."}, "known_errors": ["This sort of step hasn't been checked against measurements. Where 17 of our saddles' energies from the gas were set against experiments, mostly for small molecules on silicon and metals, r²SCAN+rVV10 was off by 0.38 eV on average (70% of their mean size), and too low in 16. On the same structures the error was 0.30 eV (55%) in rev-vdW-DF2, 0.28 eV (51%) in RPBE.", "In 94 random steps of this kind, a second search with two to four times the tries found a path more than 0.1 eV lower, or one with no barrier, in 6, where barriers averaged 1.0 eV. Six slower ones hadn't ended, and neither search can find a mechanism that wasn't among its routes.", "On our structures, mostly of non-metals, VASP's single points repeated 133 of r²SCAN+rVV10's barriers to 0.008 eV on average (1% of their mean size), and 159 reaction energies to 0.012 eV (1%). A finer k-mesh moved such values by under 0.01 eV on average (under 1%), and by 0.17 eV at most.", "Energies are electronic ones, extrapolated to no smearing, with no zero-point, thermal or entropy terms and no spin–orbit coupling. They hold for this slab and coverage, and the slab's size wasn't varied for this case."], "reacting_bonds": {"site_and_mechanism": "the Ge atom enters the Si–Cl bond", "bonds_to_form": ["Ge297–Si23", "Ge297–Cl295"], "bonds_to_break": ["Si23–Cl295"]}, "outcome": "One saddle was found on the path.", "values": [{"quantity": "barrier", "definition": "The energy of the saddle less that of the path's start.", "eV": {"r²SCAN+rVV10": 1.2, "HSE06-D3(BJ)": 1.26, "rev-vdW-DF2": 1.15, "RPBE": 1.06, "ωB97M-V on a cluster": 1.37}, "agreement": "The slab's 3 methods with dispersion span 0.11 eV, or 9% of r²SCAN+rVV10's value.", "zero_point_term_to_add_eV": {"r²SCAN+rVV10": -0.02}}, {"quantity": "saddle's energy from the gas", "definition": "The energy of the saddle less that of the reactants apart. It's negative where the saddle lies below the gas's level.", "eV": {"r²SCAN+rVV10": -0.11, "HSE06-D3(BJ)": -0.14, "rev-vdW-DF2": 0.0, "RPBE": 0.58, "ωB97M-V on a cluster": 0.28}, "agreement": "The slab's 3 methods with dispersion span 0.14 eV, or 127% of r²SCAN+rVV10's value. RPBE, without dispersion, has the opposite sign to r²SCAN+rVV10. ωB97M-V on a cluster has the opposite sign to r²SCAN+rVV10.", "zero_point_term_to_add_eV": {"r²SCAN+rVV10": 0.11}}, {"quantity": "reverse barrier", "definition": "The energy of the saddle less that of the path's end.", "eV": {"r²SCAN+rVV10": 1.91, "HSE06-D3(BJ)": 1.93, "rev-vdW-DF2": 1.73, "RPBE": 1.91, "ωB97M-V on a cluster": 2.07}, "agreement": "The slab's 3 methods with dispersion span 0.20 eV, or 10% of r²SCAN+rVV10's value.", "zero_point_term_to_add_eV": {"r²SCAN+rVV10": -0.04}}, {"quantity": "adsorption energy", "definition": "The energy of the path's start less that of the reactants apart. It's negative where the gas binds, before it reacts. Only places near the reacting sites were searched.", "eV": {"r²SCAN+rVV10": -1.31, "HSE06-D3(BJ)": -1.41, "rev-vdW-DF2": -1.15, "RPBE": -0.48, "ωB97M-V on a cluster": -1.09}, "agreement": "The slab's 3 methods with dispersion agree on the sign, and span 0.26 eV, or 20% of r²SCAN+rVV10's value. RPBE, without dispersion, has the same sign as r²SCAN+rVV10.", "zero_point_term_to_add_eV": {"r²SCAN+rVV10": 0.13}}, {"quantity": "reaction energy", "definition": "The energy of the path's end less that of the reactants apart. It's negative where the step releases energy. The product is the minimum in which this path ends, and may not be the lowest.", "eV": {"r²SCAN+rVV10": -2.02, "HSE06-D3(BJ)": -2.07, "rev-vdW-DF2": -1.73, "RPBE": -1.33, "ωB97M-V on a cluster": -1.79}, "agreement": "The slab's 3 methods with dispersion agree on the sign, and span 0.34 eV, or 17% of r²SCAN+rVV10's value. RPBE, without dispersion, has the same sign as r²SCAN+rVV10.", "zero_point_term_to_add_eV": {"r²SCAN+rVV10": 0.15}}], "rate_constants": {"about": "log₁₀ of rates in s⁻¹ over one saddle at one site, by harmonic transition-state theory. Each takes its method's energies, and r²SCAN+rVV10's quantum vibrations of the atoms that the zero-point terms cover, with those under 50 cm⁻¹ raised to that. The spread is that of the methods with dispersion. It isn't the whole error, since tunnelling, other paths, anharmonic motion and the other atoms' entropy are left out. None is given where a barrier is too low for the theory, or from a molecule that the method binds by under 3kT. They haven't been checked against measurements, and aren't rates of growth or etching.", "tables": [{"of": "From the gas over the saddle. It's for a free site and an ideal gas at 1 Torr, and holds while adsorbed molecules mostly desorb again. None is given where they would mostly fill the site.", "rates": [{"celsius": 400, "log10_per_second": {"r²SCAN+rVV10": 1.9, "HSE06-D3(BJ)": 2.1, "rev-vdW-DF2": 1.1, "RPBE": -3.3, "ωB97M-V on a cluster": -1.0}, "spread_in_decades": 3.1}, {"celsius": 600, "log10_per_second": {"r²SCAN+rVV10": 2.0, "HSE06-D3(BJ)": 2.2, "rev-vdW-DF2": 1.3, "RPBE": -2.0, "ωB97M-V on a cluster": -0.3}, "spread_in_decades": 2.5}, {"celsius": 800, "log10_per_second": {"r²SCAN+rVV10": 2.1, "HSE06-D3(BJ)": 2.2, "rev-vdW-DF2": 1.6, "RPBE": -1.2, "ωB97M-V on a cluster": 0.2}, "spread_in_decades": 2.0}, {"celsius": 1000, "log10_per_second": {"r²SCAN+rVV10": 2.2, "HSE06-D3(BJ)": 2.3, "rev-vdW-DF2": 1.7, "RPBE": -0.6, "ωB97M-V on a cluster": 0.6}, "spread_in_decades": 1.7}]}, {"of": "From the path's start over the saddle. The molecule can desorb instead, so this doesn't rank gases by how readily they react. ", "rates": [{"celsius": 400, "log10_per_second": {"r²SCAN+rVV10": 4.4, "HSE06-D3(BJ)": 3.9, "rev-vdW-DF2": 4.7, "RPBE": 5.4, "ωB97M-V on a cluster": 3.1}, "spread_in_decades": 1.6}, {"celsius": 600, "log10_per_second": {"r²SCAN+rVV10": 6.4, "HSE06-D3(BJ)": 6.1, "rev-vdW-DF2": 6.7, "RPBE": 7.2, "ωB97M-V on a cluster": 5.5}, "spread_in_decades": 1.2}, {"celsius": 800, "log10_per_second": {"r²SCAN+rVV10": 7.7, "HSE06-D3(BJ)": 7.4, "rev-vdW-DF2": 8.0, "RPBE": 8.4, "ωB97M-V on a cluster": 6.9}, "spread_in_decades": 1.1}, {"celsius": 1000, "log10_per_second": {"r²SCAN+rVV10": 8.6, "HSE06-D3(BJ)": 8.4, "rev-vdW-DF2": 8.8, "RPBE": 9.2, "ωB97M-V on a cluster": 7.9}, "spread_in_decades": 0.9}]}, {"of": "Backwards from the path's end over the saddle.", "rates": [{"celsius": 400, "log10_per_second": {"r²SCAN+rVV10": -1.0, "HSE06-D3(BJ)": -1.1, "rev-vdW-DF2": 0.4, "RPBE": -1.0, "ωB97M-V on a cluster": -2.1}, "spread_in_decades": 2.5}, {"celsius": 600, "log10_per_second": {"r²SCAN+rVV10": 2.3, "HSE06-D3(BJ)": 2.2, "rev-vdW-DF2": 3.3, "RPBE": 2.3, "ωB97M-V on a cluster": 1.4}, "spread_in_decades": 1.9}, {"celsius": 800, "log10_per_second": {"r²SCAN+rVV10": 4.3, "HSE06-D3(BJ)": 4.3, "rev-vdW-DF2": 5.2, "RPBE": 4.3, "ωB97M-V on a cluster": 3.6}, "spread_in_decades": 1.6}, {"celsius": 1000, "log10_per_second": {"r²SCAN+rVV10": 5.8, "HSE06-D3(BJ)": 5.7, "rev-vdW-DF2": 6.4, "RPBE": 5.7, "ωB97M-V on a cluster": 5.1}, "spread_in_decades": 1.3}]}]}, "states": {"about": "All of these are r²SCAN+rVV10's, unless a key names another method. An atom's number is its place in the cell, and a bonded neighbour is any atom within about 1.3 times the sum of the covalent radii, which at a saddle can be a mere contact. Energies count from the surface before the step, with any arriving gas far away. An imaginary wavenumber is from DFT's curvature along a direction that the optimiser's model gave, so its size is a lower limit. Stiff vibrations are the harmonic ones above 1300 cm⁻¹, of the atoms around the reacting bonds alone. Bader's charges are left out where their basins were doubtful, and on a slab with covalent bonds between like atoms, where their signs can mislead. Löwdin's are on another scale, and are too positive by the electrons that their orbitals miss, as their mean shows. A slab's gap and edges are those of the whole thin slab at its k-points, surface states and underside included, so they aren't the material's own. Those points omit Γ, so they can overstate even the slab's gap, and serve only to compare states. Where a molecule has no bound empty level, its LUMO is a state of its box. The dipole is the whole cell's, and is positive where its positive end is on top.", "in_order": [{"state": "the surface before the step", "is": "a minimum", "lengths_Å": {"Si23–Cl295": 2.06}, "bonded_neighbours_Å": {"Si23": "Cl295 2.06, Si55 2.39, Si54 2.40, Si27 2.51", "Cl295": "Si23 2.06"}, "loewdin_charges_e": {"Si23": 0.4, "Cl295": -0.2, "mean of all atoms": 0.04}, "gap_eV": {"r²SCAN+rVV10": 1.31, "HSE06-D3(BJ)": 1.76}, "band_edges_from_the_vacuum_eV": {"r²SCAN+rVV10": {"highest_filled": -6.2, "lowest_empty": -4.89}, "HSE06-D3(BJ)": {"highest_filled": -6.53, "lowest_empty": -4.76}}, "dipole_e_Å": -2.15}, {"state": "the arriving gas", "is": "a molecule of GeH₂", "stiff_vibrations_per_cm": [1905, 1916], "bonded_neighbours_Å": {"Ge297": "H298 1.59, H299 1.59"}, "loewdin_charges_e": {"Ge297": 0.25, "mean of all atoms": 0.04}, "homo_lumo_gap_eV": {"r²SCAN+rVV10": 2.47, "HSE06-D3(BJ)": 3.18}}, {"state": "the path's start", "is": "a minimum", "energy_eV": -1.31, "lengths_Å": {"Ge297–Si23": 3.35, "Ge297–Cl295": 2.56, "Si23–Cl295": 2.17}, "stiff_vibrations_per_cm": [2061, 2109], "bonded_neighbours_Å": {"Si23": "Cl295 2.17, Si54 2.35, Si55 2.35, Si27 2.56", "Cl295": "Si23 2.17, Ge297 2.56", "Ge297": "H298 1.53, H299 1.53, Cl295 2.56, Cl271 2.60, Si27 2.56"}, "loewdin_charges_e": {"Si23": 0.24, "Cl295": -0.13, "Ge297": 0.34, "mean of all atoms": 0.04}, "gap_eV": {"r²SCAN+rVV10": 0.85, "HSE06-D3(BJ)": 1.19}, "dipole_e_Å": -1.9, "other_bonds_since_the_reactants": "Si27–Ge297 and Cl271–Ge297 formed"}, {"state": "the saddle", "is": "a saddle", "energy_eV": -0.11, "lengths_Å": {"Ge297–Si23": 2.89, "Ge297–Cl295": 2.21, "Si23–Cl295": 3.21}, "angles_deg": {"Cl295–Si23–Ge297": 42, "Si23–Cl295–Ge297": 61}, "imaginary_wavenumber_per_cm": 208, "stiff_vibrations_per_cm": [2082, 2124], "bonded_neighbours_Å": {"Si23": "Si55 2.33, Si54 2.34, Si27 2.38, Ge297 2.89", "Cl295": "Ge297 2.21", "Ge297": "H299 1.53, H298 1.53, Cl295 2.21, Si27 2.67, Si23 2.89"}, "loewdin_charges_e": {"Si23": 0.15, "Cl295": -0.26, "Ge297": 0.41, "mean of all atoms": 0.04}, "gap_eV": {"r²SCAN+rVV10": 0.59, "HSE06-D3(BJ)": 0.9}, "dipole_e_Å": -2.1, "other_bonds_since_the_reactants": "Si27–Ge297 formed"}, {"state": "the path's end", "is": "a minimum", "energy_eV": -2.02, "lengths_Å": {"Ge297–Si23": 2.38, "Ge297–Cl295": 2.15, "Si23–Cl295": 3.86}, "stiff_vibrations_per_cm": [2114, 2131], "bonded_neighbours_Å": {"Si23": "Ge297 2.38, Si55 2.39, Si54 2.40, Si27 2.50", "Cl295": "Ge297 2.15", "Ge297": "H299 1.53, H298 1.53, Cl295 2.15, Si23 2.38"}, "loewdin_charges_e": {"Si23": 0.06, "Cl295": -0.26, "Ge297": 0.49, "mean of all atoms": 0.04}, "gap_eV": {"r²SCAN+rVV10": 1.31, "HSE06-D3(BJ)": 1.76}, "dipole_e_Å": -2.2}]}, "structures": {"about": "Positions in Å of the reacting groups and the atoms that hold them, with the vacuum along +z. The slab is periodic in its plane, so two bonded atoms may be printed a cell apart. The minima and saddles are r²SCAN+rVV10's.", "the path's start": "Si23 7.68 10.58 13.52; Si27 7.73 13.13 13.74; Si54 5.72 9.79 12.49; Si55 9.63 9.77 12.49; Cl271 7.65 15.09 16.73; Cl295 7.65 10.05 15.62; Ge297 7.60 12.53 16.23; H298 8.83 12.36 17.13; H299 6.33 12.35 17.06", "the saddle": "Si23 7.69 10.79 13.14; Si27 7.74 13.13 13.56; Si54 5.67 9.80 12.52; Si55 9.69 9.78 12.49; Cl271 7.77 15.25 16.90; Cl295 7.67 9.59 16.12; Ge297 7.72 11.78 15.86; H298 9.00 12.22 16.57; H299 6.45 12.26 16.57", "the path's end": "Si23 7.71 10.66 13.75; Si27 7.74 13.16 13.53; Si54 5.77 9.88 12.57; Si55 9.60 9.85 12.54; Cl271 7.71 15.05 16.84; Cl295 7.72 8.80 17.13; Ge297 7.71 10.71 16.13; H298 8.96 11.46 16.59; H299 6.45 11.44 16.59"}, "run_times": ["relaxations with the learned potential PET-MAD and D3(BJ) (296 atoms): 41 s on 8 vCPUs (Intel Xeon).", "search for the step's paths with the learned potential PET-MAD and D3(BJ) (299 atoms): 8,410 s on 16 vCPUs (AMD EPYC).", "r²SCAN+rVV10 relaxation in our DFT code, with the learned potential PET-MAD choosing the steps, 4 runs (296 to 299 atoms): 109 to 358 s each on 16 vCPUs (AMD EPYC).", "a run of our DFT code that needed more memory, 9 runs (296 to 299 atoms): 153 to 406 s each on 16 vCPUs (AMD EPYC).", "r²SCAN+rVV10 single point in our DFT code, with a search for lower electronic states, 7 runs (296 to 299 atoms): 164 to 959 s each on 32 vCPUs (AMD EPYC, Intel Xeon).", "r²SCAN+rVV10 relaxation of a molecule in our DFT code, with the learned potential PET-MAD choosing the steps (3 atoms): 18 s on 8 vCPUs (AMD EPYC).", "r²SCAN+rVV10 single point of a molecule in our DFT code, with a search for lower electronic states (3 atoms): 21 s on 8 vCPUs (AMD EPYC).", "r²SCAN+rVV10 search for saddles and their ends in our DFT code, with the learned potential PET-MAD choosing the steps (299 atoms): 3,203 s on 16 vCPUs (Intel Xeon).", "rev-vdW-DF2 single point of a molecule in our DFT code, with a search for lower electronic states (3 atoms): 18 s on 8 vCPUs (AMD EPYC).", "RPBE single point of a molecule in our DFT code, with a search for lower electronic states (3 atoms): 14 s on 8 vCPUs (AMD EPYC).", "HSE06-D3(BJ) single point of a molecule in our DFT code, with a search for lower electronic states (3 atoms): 18 s on 8 vCPUs (AMD EPYC).", "rev-vdW-DF2 single point in our DFT code, with a search for lower electronic states (296 atoms): 181 s on 32 vCPUs (AMD EPYC).", "RPBE single point in our DFT code, with a search for lower electronic states (296 atoms): 215 s on 16 vCPUs (AMD EPYC).", "HSE06-D3(BJ) single point in our DFT code, with a search for lower electronic states (296 atoms): 49 s on one H200.", "rev-vdW-DF2 single points on 3 structures in our DFT code, with a search for lower electronic states (299 atoms): 579 s on 32 vCPUs (AMD EPYC).", "RPBE single points on 3 structures in our DFT code, with a search for lower electronic states (299 atoms): 1,193 s on 16 vCPUs (AMD EPYC).", "HSE06-D3(BJ) single points on 3 structures in our DFT code, with a search for lower electronic states (299 atoms): 154 s on one H200.", "r²SCAN+rVV10 force constants by finite differences in our DFT code, 4 runs (296 to 299 atoms): 1,188 to 3,007 s each on 16 vCPUs (AMD EPYC, Intel Xeon).", "r²SCAN+rVV10 force constants by finite differences in our DFT code (3 atoms): 59 s on 8 vCPUs (Intel Xeon).", "single points of a molecule or a capped cluster in HSE06-D3(BJ), ωB97M-V, r²SCAN+rVV10, in a triple-zeta basis, in our DFT code, 5 runs (3 to 29 atoms): 6 to 78 s each on 8 vCPUs (AMD EPYC, Intel Xeon)."]}